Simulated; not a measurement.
{"step": "CF3C(O)2CHC(CF3)O* → hfac* + O*", "abbreviations": {"hfac": "hexafluoroacetylacetonate, C5HO2F6"}, "face": "Cu(111)", "about": "Part of a network of reactions for the thermal atomic layer deposition of Cu on itself. The slab was cut from the crystal at rev-vdW-DF2's lattice (a = 3.608 Å), and is 6.2 Å thick, with its lowest 50% of atoms held. In rev-vdW-DF2's tests of this slab with Cl, CO and an adatom, a finer k-mesh than the energies' moved an energy of adsorption by up to 0.02 eV (1.4%), a wider cell (where the site was the same) by 0.03 eV (2.2%), and more held layers by 0.04 eV (3.0%), where the percentages are of those energies' mean size.", "method": "Plane-wave PAW DFT in our DFT code. rev-vdW-DF2 made the structures and vibrations, from starts that learned potentials proposed, and r²SCAN+rVV10, optB88-vdW and RPBE are single points on those structures. optB88-vdW is close kin to rev-vdW-DF2, so their agreement shows little, and RPBE has no dispersion, so it binds large fragments too weakly. A star marks what is adsorbed. Each fragment is alone in its cell on a clean face, where a film that grows is crowded and rough. Energies are electronic, with no zero-point energy unless they say so. The slab is Cu100, with its lowest 50 atoms held, in a cell of 1.41 nm² by 25 Å, with a dipole correction. Its k-mesh is 2×2 shifted for structures and 3×3 shifted for energies, which are extrapolated from a Gaussian smearing of 0.2 eV. Each energy had a search for lower electronic states. rev-vdW-DF2's also tested for a magnet, and the other methods have spin only where it found one. Wavenumbers are with the slab held still, so by the reduced mass the stretch of a bond to one of its atoms is too low, by up to about half where that atom is much the lighter. Reactants and products are each at their lowest found, and apart, from runs that aren't among those timed here. Atoms count as bonded within 1.22 times the sum of their covalent radii plus 0.1 Å, and hollows of different stacking aren't told apart.", "search": "The learned potential PET-MAD began 18 scans and 40 guesses with the bonds half made, and refined the lowest, which it also tried at 24 other places. Another learned potential climbed from 32 copies of the lowest tops. DFT tried 4 of the lowest paths, and a lower one may exist. Moves between sites and conformers are taken to be faster than the step. One calculator jumped between all these structures, which is the likely cause of any warning on its trajectory's energy.", "known_errors": ["Against 15 barriers of small molecules on Ru, Rh, Ir and NiAl, derived from measurements (three are those of functionals that match molecular beams, one of them RPBE), the mean absolute error was 0.41 eV (46% of the mean size) in rev-vdW-DF2, 0.50 (55%) in r²SCAN+rVV10, 0.35 (39%) in optB88-vdW and 0.16 (18%) in RPBE. On average rev-vdW-DF2 put the 7 from the gas 0.56 eV (77%) too low, the 5 splittings on the surface 0.29 eV (31%) too low and the 3 recombinations 0.28 eV (22%) too high. In rev-vdW-DF2, 29 differences between them of over 0.2 eV (0.87 on average) were 58% off, and 86% had the right sign. So rev-vdW-DF2 missed our pass mark (0.2 eV and 25%, with differences under 50% off and 85% right in sign). RPBE met it. Trends between faces are barely tested. No measured case had a halogen, a precursor or a large ligand, or was on Mo or a silicide.", "A random 162 steps were searched again on PET-MAD alone, about three times as hard and from another seed. In rev-vdW-DF2 its top was over 0.1 eV lower (about 14% of a typical barrier) in 24, and that much higher in 11. Only 10 of the lower ones were converged saddles that lead to the products, and those were at most 0.5 eV lower.", "As a test of the program alone, VASP made r²SCAN+rVV10 single points on the same structures for 1099 steps of smaller fragments without spin. Its barriers differed from our DFT code's by a mean 0.004 eV (0.6% of their mean size), and by at most 0.03."], "outcome": "The top is a saddle that was converged on DFT's forces, with a negative curvature along its mode. DFT relaxations from its two sides gave the structures before and after it. Those could stop at 0.05 eV/Å, so either may be a shelf and no true minimum.", "top_above_the_reactants_eV": {"rev-vdW-DF2": 0.37, "r²SCAN+rVV10": 0.46, "optB88-vdW": 0.34, "RPBE": 0.27, "range": "0.19 eV, 53% of their mean size (0.12 eV without RPBE)"}, "reaction_energy_eV": {"rev-vdW-DF2": 0.1, "r²SCAN+rVV10": 0.22, "optB88-vdW": 0.09, "RPBE": -0.34, "range": "0.56 eV, 299% of their mean size (0.13 eV without RPBE)", "signs": "differ, but only by RPBE's"}, "rates": {"about": "By transition-state theory, at kT/h over the highest in free energy of the top and the two sides, with no tunnelling, diffusion or count of equivalent paths. Where two fragments meet, a constant is per site, and is to be multiplied by both coverages. The adsorbate's atoms vibrate harmonically on a rigid slab, with imaginary modes and those under 50 cm⁻¹ raised to that, which understates the entropy of what is loosely bound.", "°C": [200, 300, 400], "forward": {"rev-vdW-DF2_zero_point_change_to_the_top_eV": -0.04, "rev-vdW-DF2_prefactor_over_the_top_at_300_°C_per_s": "1.6e+13", "log10_rate_constant_per_s": {"rev-vdW-DF2": [9.6, 10.3, 10.8], "r²SCAN+rVV10": [8.6, 9.5, 10.1], "optB88-vdW": [10.0, 10.6, 11.1], "RPBE": [10.7, 11.2, 11.5], "range": [2.1, 1.7, 1.4], "range_without_RPBE": [1.4, 1.1, 1.0]}}, "backward": {"rev-vdW-DF2_zero_point_change_to_the_top_eV": -0.02, "rev-vdW-DF2_prefactor_over_the_top_at_300_°C_per_s": "8.7e+11", "log10_rate_constant_per_s": {"rev-vdW-DF2": [9.3, 9.8, 10.1], "r²SCAN+rVV10": [9.5, 10.0, 10.3], "optB88-vdW": [9.5, 9.9, 10.2], "RPBE": [5.7, 6.8, 7.6], "range": [3.8, 3.2, 2.7], "range_without_RPBE": [0.2, 0.2, 0.2]}}}, "in_rev-vdW-DF2": {"apart": {"CF3C(O)2CHC(CF3)O*": "O to 3 Cu; O to 2 Cu (×2)", "O*": "O to 3 Cu", "hfac*": "O to 2 Cu (×2)"}, "along_the_path": {"before": {"eV_against_the_top_on_the_structures_mesh": -0.31, "parting_C5–O7_Å": 1.4, "bonded": "O to 2 Cu (×3)"}, "top": {"eV_against_the_top_on_the_structures_mesh": 0.0, "parting_C5–O7_Å": 1.83, "bonded": "O to 2 Cu; O to 1 Cu; O to 3 Cu"}, "after": {"eV_against_the_top_on_the_structures_mesh": -0.32, "parting_C5–O7_Å": 2.98, "bonded": "O to 2 Cu; O to 1 Cu; O to 3 Cu"}}, "at_the_top": {"bonds_to_the_slab_Å": {"O1–Cu(s)": [2.04, 2.09], "O6–Cu(s)": [1.96], "O7–Cu(s)": [1.94, 1.95, 2.03]}, "own_bonds_Å": {"O1–C2": 1.33, "C2–C3": 1.36, "C3–C5": 1.47, "C5–O6": 1.29, "C5–C8": 1.55, "C8–F9": 1.36, "C8–F10": 1.36, "C8–F11": 1.35, "C2–C12": 1.53, "C12–F13": 1.37, "C12–F14": 1.35, "C12–F15": 1.35}, "bader_charge_e": -1.85, "bader_charges_e": {"O1": -1.13, "C2": 0.65, "C3": 0.01, "C5": 0.95, "O6": -1.13, "O7": -0.94, "C8": 1.75, "F9": -0.65, "F10": -0.62, "F11": -0.63, "C12": 1.73, "F13": -0.64, "F14": -0.63, "F15": -0.63}, "work_function_eV": {"clean": 5.04, "with_it": 5.5}, "d_band_centre_of_the_bonded_atoms_when_clean_eV": -2.45, "largest_move_of_a_slab_atom_Å": 0.16, "wavenumbers_cm-1": "296i 23 31 39 49 56 78 89 102 158 179 207 248 264 291 312 328 336 384 424 433 461 495 511 548 574 630 647 681 707 779 790 889 1002 1034 1074 1093 1114 1132 1200 1237 1333 1373 1590 3124", "structure_Å": "O1 0.00 0.00 1.61; C2 0.32 0.60 2.75; C3 -0.14 1.79 3.22; H4 0.29 2.17 4.14; C5 -1.17 2.60 2.56; O6 -2.17 2.02 1.97; O7 -0.24 3.45 1.24; C8 -1.55 3.86 3.39; F9 -2.39 4.68 2.72; F10 -2.19 3.47 4.52; F11 -0.47 4.58 3.77; C12 1.40 -0.15 3.53; F13 2.62 -0.01 2.92; F14 1.14 -1.47 3.57; F15 1.54 0.29 4.79; Cu(s) -1.41 -0.14 0.08; Cu(s) 1.25 -0.15 0.01; Cu(s) -2.71 2.11 0.09; Cu(s) -0.04 2.05 -0.09; Cu(s) -1.43 4.38 0.00; Cu(s) 1.23 4.33 0.15"}}, "notes": ["Whatever has over nine atoms other than H is in a wider cell than the rest. Each energy is taken against its own cell's clean slab."], "run_times": ["a search for a fragment's poses with the learned potential PET-MAD (115 atoms): 1,113 s on 16 vCPUs (AMD EPYC).", "a search for a step's saddles with the learned potential PET-MAD (115 atoms): 1,103 s on 16 vCPUs (AMD EPYC).", "rev-vdW-DF2 search for a saddle and its ends in our DFT code, with the learned potential PET-MAD choosing the steps, 2 runs (115 atoms): 2,993 to 3,129 s each on 16 vCPUs (Intel Xeon).", "rev-vdW-DF2 relaxation of a slab in our DFT code (100 atoms): 52 s on 16 vCPUs (AMD EPYC).", "rev-vdW-DF2 single point on a slab in our DFT code, with a search for lower electronic states, 3 runs (100 to 115 atoms): 39 to 2,003 s each on 16 vCPUs (AMD EPYC, Intel Xeon).", "r²SCAN+rVV10 single point on a slab in our DFT code, with a search for lower electronic states, 2 runs (100 to 115 atoms): 264 to 344 s each on 16 vCPUs (AMD EPYC).", "optB88-vdW single point on a slab in our DFT code, with a search for lower electronic states, 2 runs (100 to 115 atoms): 150 to 194 s each on 16 vCPUs (AMD EPYC, Intel Xeon).", "RPBE single point on a slab in our DFT code, with a search for lower electronic states, 2 runs (100 to 115 atoms): 84 to 118 s each on 16 vCPUs (AMD EPYC, Intel Xeon).", "searches for saddles and their ends with a learned potential, and not DFT (115 atoms): 28 s on one shared H100.", "rev-vdW-DF2 force constants of an adsorbate by finite differences in our DFT code, 3 runs (115 atoms): 1,272 to 1,736 s each on 16 vCPUs (AMD EPYC, Intel Xeon)."]}